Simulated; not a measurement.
{"formula": "HgBr2", "space_group": "P-3m1", "property": "Seebeck coefficient against doping and temperature", "of": {"carriers": "holes"}, "method": {"name": "Boltzmann equation at a constant relaxation time, on HSE06's bands with spin–orbit coupling, as our own script fitted them to its levels and r²SCAN's", "program": "The DFT code and BoltzTraP2 26.3.1", "known_error": "In our only tests with gaps over 1 eV in r²SCAN, on three oxides and TiCoSb, whose gaps reach 2.2 eV, it fell short of all 14 measured coefficients, typically by a third."}, "notes": ["BoltzTraP2 interpolated the bands from 299 k-points that symmetry leaves distinct, and misses further points near the edges by about 1 meV.", "Each mass is that of one parabolic band with as many holes and the same conductivity or Seebeck coefficient.", "The values without an axis are for grains of all orientations side by side.", "While one sign of carrier conducts, the coefficient depends on how the relaxation time changes with energy, and not on its length. The second set of values has scattering in proportion to the density of states, which in doped crystals missed measurements by more, nearly always falling short, and sometimes had the wrong sign.", "Doping only moves the Fermi level in the static crystal's bands, which is crude at 10²¹ per cm³. Phonon drag and polarons are left out, and whether the crystal can be so doped or so heated isn't calculated.", "The remaining notes are on the crystal's structure and ground state.", "The gap of a halide in r²SCAN+rVV10 is typically 25 to 35% too narrow, by our tests.", "With spin–orbit coupling a gap in r²SCAN+rVV10 is usually too narrow, so it needn't be nearer the real one than the gap without."], "caution": "Some of these results are doubtful; see the notes after them.", "structure": {"cell": {"a": 4.036, "c": 6.243}, "sites": [["Hg", "1a", 0, 0, 0], ["Br", "2d", "1/3", "2/3", 0.2551]], "relaxed_in": "r²SCAN+rVV10", "starting_structure": "a calculated one from the Materials Project"}, "values": {"net_doping_per_cm3": [1e+18, 1e+19, 1e+20, 1e+21], "seebeck_coefficient_microvolt_per_K": {"300 K": [542, 351, 211, 129], "600 K": [755, 557, 367, 202], "900 K": [832, 634, 437, 250]}, "seebeck_coefficient_with_scattering_by_density_of_states_microvolt_per_K": {"300 K": [423, 229, 64, 3], "600 K": [578, 380, 191, 52], "900 K": [679, 481, 286, 119]}, "seebeck_coefficient_by_axis_microvolt_per_K": {"a": {"300 K": [534, 342, 200, 119], "600 K": [736, 538, 348, 185], "900 K": [814, 616, 419, 233]}, "c": {"300 K": [604, 416, 279, 164], "600 K": [824, 626, 432, 249], "900 K": [879, 681, 483, 288]}}, "conductivity_over_relaxation_time_1e18_per_ohm_m_s": {"300 K": [0.031, 0.3, 2.7, 21], "600 K": [0.02, 0.2, 1.9, 16], "900 K": [0.015, 0.15, 1.5, 13]}, "conductivity_over_relaxation_time_by_axis_1e18_per_ohm_m_s": {"a": {"300 K": [0.041, 0.4, 3.4, 24], "600 K": [0.023, 0.23, 2.2, 18], "900 K": [0.016, 0.16, 1.6, 14]}, "c": {"300 K": [0.011, 0.11, 1.1, 13], "600 K": [0.013, 0.13, 1.3, 13], "900 K": [0.013, 0.13, 1.3, 12]}}, "fermi_level_below_the_valence_band_top_eV": {"300 K": [-0.09, -0.02, 0.05, 0.14], "600 K": [-0.28, -0.16, -0.04, 0.1], "900 K": [-0.51, -0.33, -0.15, 0.04]}, "conductivity_mass_in_electron_masses": {"300 K": [0.92, 0.94, 1.1, 1.4], "600 K": [1.4, 1.4, 1.5, 1.7], "900 K": [1.9, 1.9, 1.9, 2.1]}, "seebeck_mass_in_electron_masses": {"300 K": [1.5, 1.5, 2.3, 4.9], "600 K": [3.8, 3.8, 4.0, 4.9], "900 K": [4.6, 4.6, 4.6, 4.9]}, "highest_power_factor_over_relaxation_time_1e10_W_per_m_K2_s": {"300 K": 34, "600 K": 67, "900 K": 84}, "doping_at_that_power_factor_per_cm3": {"300 K": 1e+21, "600 K": 1e+21, "900 K": 1e+21}, "seebeck_coefficient_at_that_power_factor_microvolt_per_K": {"300 K": 129, "600 K": 202, "900 K": 250}, "gap_of_these_bands_eV": 2.48}, "ground_state": {"method": "r²SCAN+rVV10", "program": "dft", "energy_above_hull_meV_per_atom": 19, "magnetic_order": "none"}, "notes_on_the_results": {"notes": ["The bands are r²SCAN's, corrected by a fit to HSE06's own levels at 60 k-points. Near the edges the fit misses a point that is left out of it by about 2 meV, on average.", "The bands have a gap of 2.48 eV, against a gap of 1.90 eV in r²SCAN with spin–orbit coupling.", "Within 0.3 eV of their top, the valence bands have maxima at A (one valley), at a point near k = (0.28, 0, 0.15) (6 valleys, 0.11 eV lower), at H (2 valleys, 0.25 eV lower) and at A (one valley, 0.28 eV lower). Here k is in the reciprocal axes of the conventional cell. Valleys with a barrier of under 15 meV between them count as one.", "The highest power factor is sought among the dopings of 10¹⁷ to 10²¹ per cm³ that give the coefficient the carriers' own sign, and leave the Fermi level within 0.5 eV of the gap. At 300, 600 and 900 K it is still rising at one of those limits.", "The remaining notes are on the crystal's structure and ground state.", "The crystal's relaxation began in space group P3 with 9 atoms in the primitive cell, and ended within 0.03 Å of the higher symmetry of space group P-3m1.", "The crystal lies 19 meV per atom above another structure of this formula, a measured one (COD 1536375) in space group Cmc2_1."]}, "run_times": {"this_property": ["r²SCAN single point, 2 runs (3 atoms): 6 s (144 k-points) and 6 s (450 k-points) on 4 vCPUs (AMD EPYC).", "r²SCAN single point with band energies, 4 runs (3 atoms, 144 k-points): from 5 s (bands at 38 k-points) to 7 s (bands at 103 k-points) on 4 vCPUs (AMD EPYC), summing to 23 s.", "r²SCAN+SOC single point with band energies, 4 runs (3 atoms, 144 k-points): from 7 s (bands at 14 k-points) to 13 s (bands at 12 k-points) on 4 vCPUs (Intel Xeon), summing to 44 s.", "r²SCAN+SOC single point with band energies (3 atoms, 144 k-points, bands at 193 k-points): 8 s on 16 vCPUs (Intel Xeon).", "Gaussian-process model of a hybrid's correction to the bands, 3 runs: 1 s each on 4 vCPUs (AMD EPYC), summing to 3 s.", "HSE06+SOC single point with band energies, 2 runs (3 atoms, 75 k-points, light settings): 22 s (bands at 28 k-points) and 49 s (bands at 20 k-points) on 16 vCPUs.", "BoltzTraP2, band interpolation and Boltzmann transport (3 atoms, 5 bands, 299 irreducible k-points): 4 s on 4 vCPUs (AMD EPYC).", "BoltzTraP2, band interpolation and search for valleys (3 atoms, 5 bands, 299 irreducible k-points): 3 s on 4 vCPUs (AMD EPYC).", "Together these used 27 vCPU-minutes."]}}